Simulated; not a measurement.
{"formula": "AlTiTaO6", "space_group": "P-31c", "property": "band gap", "method": {"name": "HSE06, without phonons or spin–orbit coupling, but for the values that name the coupling", "program": "dft", "known_error": "In our tests on 25 oxides of early transition metals to which it gave 2 to 4 eV, HSE06 missed the measured gap, mostly an edge of absorption, by 0.4 eV on average, and was usually too wide."}, "notes": ["The change that spin–orbit coupling makes to the gap is from HSE06 made self-consistent with it."], "values": {"band_gap_eV": 3.98, "gap_type": "indirect", "valence_top_at": "Γ", "conduction_bottom_at": "M", "least_direct_gap_eV": 4.26, "least_direct_gap_at": "Γ", "band_gap_with_spin_orbit_eV": 3.98, "least_direct_gap_with_spin_orbit_eV": 4.25}, "structure": {"cell": {"a": 4.872, "c": 8.792}, "sites": [["Al", "2c", "1/3", "2/3", 0.25], ["Ti", "2d", "2/3", "1/3", 0.25], ["Ta", "2b", 0, 0, 0], ["O", "12i", 0.008, 0.3393, 0.1312]], "relaxed_in": "r²SCAN", "starting_structure": "a calculated one from the Alexandria database"}, "ground_state": {"method": "r²SCAN", "program": "dft", "energy_above_hull_meV_per_atom": 52, "band_gap_eV": 2.86, "band_gap_with_spin_orbit_eV": 2.86, "magnetic_order": "none"}, "notes_on_the_results": {"notes": ["The remaining notes are on the crystal's structure and ground state.", "Another structure of this formula, one from the Materials Project in space group P4_2nm, lies 27 meV per atom below the crystal."]}, "run_times": {"this_property": ["HSE06 single point with band energies (18 atoms, 75 k-points, bands at 3 k-points): 25 s on 16 vCPUs (AMD EPYC).", "HSE06 single point (18 atoms, 32 k-points): 9 s on 16 vCPUs (AMD EPYC).", "HSE06+SOC single point (18 atoms, 32 k-points): 49 s on 16 vCPUs (AMD EPYC).", "Together these used 22 vCPU-minutes."]}}